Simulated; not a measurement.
{"material": "MnSb on 3C-SiC(001)", "family": "contacts to silicon carbide", "design": {"semiconductor": "3C-SiC", "face": "(001)", "contact": "MnSb"}, "method": "Our DFT code. The contact is strained by up to 7% to fit the semiconductor's face, in up to eight orientations. For each, the learned potential PET-MAD searches where the two crystals end and how their outer atoms lie. Cells are ranked by its interface energy plus its energy for straining 1 nm of the contact. The lowest four, of those within 0.4 J/m² of the lowest, are relaxed in r²SCAN with PAW at 480 eV. Each alternates semiconductor and contact, with no vacuum and two interfaces, which are searched separately. Unless the face is polar, its barrier is the mean of the two. The electrostatic potential in the semiconductor's middle places the bulk's HSE06 band edges against r²SCAN's Fermi level, and the result is the mean over the cells. A cell's k-mesh is shifted to leave out the zone's centre and its other high-symmetry points, so that r²SCAN's narrow gap holds the Fermi level back less. VASP supplied the edges' small steps from the k-mesh to the true extrema, and the valence edge's rise by spin–orbit coupling.", "check_against_measurements": {"summary": "This method failed its comparison with measurements on such contacts. Against 8 published barriers of cleanly laid or reacted contacts on bare 6H-SiC, it was 0.39 eV off (root mean square), and 0.18 eV too high on average. Seven more, on oxygen-covered 3C-SiC, were 0.71 eV too low. Over all 15, the difference between two contacts was 0.51 eV off, which is worse than the 0.41 eV of predicting none, and had the right sign in only 12 of 23 pairs that differ by 0.2 eV or more. Most compounds, and interface energies, are unchecked. The calculated gaps are 0.11 to 0.14 eV under the measured ones in Hara's thesis (Kyoto University). So these values are this method's, and aren't known to be a real contact's.", "properties": {}}, "no_result": "1 of its 1 cells gave no result, as their electrons didn't reach self-consistency, their distances or energies were impossible, or their runs were lost.", "run_times": ["structure search with the learned potential PET-MAD, 2 runs (156 to 225 atoms): 847 to 1,051 s each on 16 vCPUs (AMD EPYC, Intel Xeon)."]}